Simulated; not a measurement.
{"formula": "TaPd6Sn", "space_group": "P4/mmm", "property": "Bader charges", "method": {"name": "r²SCAN, with Bader's analysis of the density", "program": "our DFT code", "known_error": "In our tests on over 100 crystals, our DFT code's and VASP's mean charges of an element differed by 0.01 e in the median, and by about 0.3 e at most, in perchlorates, where our DFT code's match a calculation with all the electrons."}, "notes": ["Sites are numbered by element in the order of the structure's list, and are given only where an element's atoms differ by 0.05 e or more.", "A Bader charge is not an oxidation state: in a salt it's usually smaller, and in an alloy it also counts how the atoms share the space.", "Our own script averages the atoms' charges, and gives any maximum of the density on a bond between two like atoms of a non-metal or metalloid to those atoms.", "Electrons between the atoms, as in an electride, count as an atom's unless the density has a maximum there.", "The values leave out spin–orbit coupling."], "values": {"mean_charges_e": {"Ta": 1.63, "Pd": -0.39, "Sn": 0.73}, "charges_of_unlike_sites_e": {"Pd1": -0.44, "Pd2": -0.34, "Pd3": -0.4}, "mean_basin_volumes_Å3": {"Ta": 12.8, "Pd": 16.0, "Sn": 16.2}}, "structure": {"cell": {"a": 3.961, "c": 7.97}, "sites": [["Ta", "1a", 0, 0, 0], ["Pd", "1c", 0.5, 0.5, 0], ["Pd", "1d", 0.5, 0.5, 0.5], ["Pd", "4i", 0, 0.5, 0.2379], ["Sn", "1b", 0, 0, 0.5]], "relaxed_in": "r²SCAN", "starting_structure": "a calculated one from the Alexandria database"}, "ground_state": {"method": "r²SCAN", "program": "our DFT code", "energy_above_hull_meV_per_atom": 14, "magnetic_order": "none"}, "run_times": {"this_property": ["Our DFT code, r²SCAN single point with Bader charges (8 atoms, 810 k-points): 26 s on 4 vCPUs (AMD EPYC)."]}}